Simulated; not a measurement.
{"formula": "KPaTeO6", "space_group": "P-31c", "property": "refractive index and optical absorption", "method": {"name": "r²SCAN by independent particles, moved to HSE06's gap, without excitons, local fields, phonons or spin–orbit coupling", "program": "dft", "known_error": "In our tests on 54 crystals with direct gaps over 1.2 eV, it missed the refractive index measured below the gap by 3% on average, while Abbe numbers were about a quarter too high, and absorption near the edge was often only half the measured."}, "notes": ["If p, d or f levels of Pa and Te form a band edge, spin–orbit coupling mixes them, which can brighten a weak or forbidden transition, though not one that parity forbids. r²SCAN misplaces the f levels of Pa, so the transitions from or to them are unreliable.", "The onsets share the error of HSE06's gap. In our three tests on gaps that end in an empty f level, HSE06 without spin–orbit coupling lay 0 to 1.1 eV above the measured optical gap.", "The remaining notes are on the crystal's structure and ground state.", "Few compounds of Pa have been made, so a missing competing phase is likelier than usual.", "Where empty 5f levels set the gap, that in r²SCAN can be far narrower than a hybrid functional's, and we haven't tested it against measurement.", "With spin–orbit coupling a gap in r²SCAN is usually too narrow, so it needn't be nearer the real one than the gap without."], "caution": "Some of these results are doubtful; see the notes after them.", "structure": {"cell": {"a": 5.64, "c": 11.308}, "sites": [["K", "2b", 0, 0, 0], ["Pa", "2c", "1/3", "2/3", 0.25], ["Te", "2d", "2/3", "1/3", 0.25], ["O", "12i", 0.0348, 0.3985, 0.6545]], "relaxed_in": "r²SCAN", "starting_structure": "a calculated one from the Alexandria database"}, "values": {"refractive_index_at_long_wavelengths": 1.79, "electronic_permittivity": 3.2, "refractive_index_at_589_nm": 1.82, "refractive_index_at_589_nm_by_polarisation": {"across c": 1.88, "along c": 1.71}, "birefringence_at_long_wavelengths": 0.152, "birefringence_at_589_nm": 0.166, "abbe_number": 34, "onset_of_direct_absorption_at_1_per_μm_eV": 4.6, "onset_above_band_gap_eV": 0.07, "onset_of_direct_absorption_at_10_per_μm_eV": 5.35, "direct_absorption_at_589_nm_per_μm": 0, "efficiency_of_an_ideal_solar_cell_0.5_μm_thick_by_direct_absorption_percent": 0.0}, "ground_state": {"method": "r²SCAN", "program": "dft", "energy_above_hull_meV_per_atom": 79, "magnetic_order": "none"}, "notes_on_the_results": {"notes": ["Every transition is moved up by 1.13 eV, which makes the least direct gap 4.53 eV, as in HSE06. That is also its band gap.", "The transition across r²SCAN's least direct gap, at Γ, is weak: its Kane energy 2|p|²/m is 0.02 eV, as a mean over polarisations (0.00 across c and 0.05 along c). The first transition at that point whose mean Kane energy is 1 eV or more lies 1.15 eV higher.", "The polarisations' onsets lie close together: their spread, from where one reaches 1 per μm to where all do, is 0.02 eV.", "Up to 12 eV, the mean ε₂, smoothed by 0.1 eV, has 5 peaks, of which the lowest in energy and the most prominent are 0.42 at 4.7 eV, 3.1 at 6.5 eV, 4.0 at 9.4 eV and 5.1 at 11.4 eV.", "Spin–orbit coupling, which is left out, narrows the least direct gap by 0.07 eV, and may move the onsets by as much."]}, "run_times": {"this_property": ["HSE06 single point with band energies (18 atoms, 32 k-points, bands at 1 k-point): 88 s on 16 vCPUs (Intel Xeon).", "r²SCAN single point with independent-particle optics (18 atoms, 75 k-points, 161 bands, k·p interpolation between the k-points): 2.6 min on 4 vCPUs (Intel Xeon).", "r²SCAN single point with independent-particle optics (18 atoms, 75 k-points, 1 k-point for the optics, 55 empty bands): 29 s on 4 vCPUs (Intel Xeon).", "Together these used 36 vCPU-minutes."]}}